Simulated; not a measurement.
{"formula": "AgAsSe", "space_group": "P2_1", "property": "Bader charges", "method": {"name": "r²SCAN, with Bader's analysis of the density", "program": "our DFT code", "known_error": "In our tests on over 100 crystals, our DFT code's and VASP's mean charges of an element differed by 0.01 e in the median, and by about 0.3 e at most, in perchlorates, where our DFT code's match a calculation with all the electrons."}, "notes": ["A Bader charge is not an oxidation state: in a salt it's usually smaller, and in an alloy it also counts how the atoms share the space.", "Our own script averages the atoms' charges, and gives any maximum of the density on a bond between two like atoms of a non-metal or metalloid to those atoms.", "Electrons between the atoms, as in an electride, count as an atom's unless the density has a maximum there.", "The remaining notes are on the crystal's structure and ground state.", "r²SCAN puts Cu's and Ag's filled d levels too high, so such a compound's gap is typically 0.6 to 1.1 eV too narrow, and can close."], "caution": "The crystal's structure or ground state is in some doubt; see the notes after the results.", "structure": {"cell": {"a": 4.782, "b": 3.822, "c": 7.853, "beta": 90.83}, "sites": [["Ag", "2a", 0.1452, 0, 0.3898], ["As", "2a", 0.329, 0.1382, 0.9854], ["Se", "2a", 0.3526, 0.2912, 0.6868]], "relaxed_in": "r²SCAN", "starting_structure": "a calculated one from the Alexandria database"}, "values": {"mean_charges_e": {"Ag": 0.31, "As": 0.18, "Se": -0.49}, "mean_basin_volumes_Å3": {"Ag": 21.4, "As": 24.5, "Se": 25.9}}, "ground_state": {"method": "r²SCAN", "program": "our DFT code", "energy_above_hull_meV_per_atom": 84, "magnetic_order": "none"}, "notes_on_the_results": {"notes": ["The remaining notes are on the crystal's structure and ground state.", "Another structure of this formula, one from the Materials Project in space group Pnma, lies 53 meV per atom below the crystal."]}, "run_times": {"this_property": ["Our DFT code, r²SCAN single point with Bader charges (6 atoms, 630 k-points): 42 s on 4 vCPUs (AMD EPYC)."]}}